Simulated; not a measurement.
{"formula": "V4CrSi3", "space_group": "I4/mcm", "property": "magnetic moments under pressure", "method": {"name": "r²SCAN, from cells of slightly less and more volume with the shape and atoms relaxed, at 0 K", "program": "dft", "known_error": "In our tests of r²SCAN on three strongly magnetic metals, the net moment's fall with pressure was within 12% of the measured one in two of them, but three times too small in YFe₂, and in 29 crystals whose d ln m/d ln V was 1 or more, another meta-GGA found no magnetic order in half, and typically differed by a factor of two in the rest."}, "notes": ["The remaining notes are on the crystal's structure and ground state.", "r²SCAN can give a metal moments that are too large, or that the real one lacks, and can choose the wrong order."], "structure": {"cell": {"a": 9.312, "c": 4.678}, "sites": [["V", "16k", 0.0765, 0.2238, 0], ["Cr", "4b", 0, 0.5, 0.25], ["Si", "4a", 0, 0, 0.25], ["Si", "8h", 0.1641, 0.6641, 0]], "relaxed_in": "r²SCAN", "starting_structure": "a guess, made by putting other elements into another crystal's structure, and relaxing or resizing it with learned potentials"}, "values": {"log_moment_slope_with_log_volume": 4.49, "hydrostatic_bulk_modulus_GPa": 191}, "ground_state": {"method": "r²SCAN", "program": "dft", "energy_above_hull_meV_per_atom": 0, "magnetic_order": "antiferromagnetic"}, "notes_on_the_results": {"notes": ["With 2% less and more volume (steps of 0.02 in ln V), and the shape and atoms relaxed, in the same magnetic order, the pressure changes by +3.99 and −3.66 GPa, which is a bulk modulus of 191 GPa. Each 1% of volume changes a by 0.32% and c by 0.35%.", "The integral of the spin density's size, which is 0.32 μB per atom, changes by −9.34% when squeezed and by +8.61% when stretched, so d ln m/d ln V is 4.49."]}, "run_times": {"this_property": ["r²SCAN relaxation in a fixed cell, 5 runs (32 atoms, 216 k-points, spin-polarised): from 53 s (1 step) to 99 s (4 steps) on 16 vCPUs (AMD EPYC), summing to 6.1 min."]}}